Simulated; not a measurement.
{"formula": "Ca3AlTi2Si3O14F", "space_group": "P-1", "property": "spin–orbit splittings at the band edges", "method": {"name": "r²SCAN with spin–orbit coupling", "program": "dft", "known_error": "In our tests on 11 semiconductors with no atom heavier than tellurium, r²SCAN's split-off energies were typically 5% under the measured ones (in Carrier and Wei, arXiv:cond-mat/0403409), while its gaps are usually too narrow, and its spin splittings have had only one test against measurement (Sakano et al., arXiv:1205.3005)."}, "notes": ["The bands, and so the gap, were made self-consistent with spin–orbit coupling, with no atom moved.", "The crystal has an inversion, which with time reversal keeps every level twofold, so no band's spins are split.", "Coordinates of k are in the reciprocal axes of the conventional cell.", "The remaining notes are on the crystal's structure and ground state.", "In a wide-gap oxide of Ti, V, Nb, Ta, Mo or W, the gap in r²SCAN is typically 0 to 15% below the measured edge of absorption, by our tests."], "structure": {"cell": {"a": 5.408, "b": 7.008, "c": 14.816, "alpha": 83.62, "beta": 87.16, "gamma": 75.75}, "sites": [["Ca", "2i", 0.1076, 0.4753, 0.7801], ["Ca", "2i", 0.226, 0.1923, 0.5578], ["Ca", "2i", 0.4466, 0.1376, 0.1091], ["Al", "1a", 0, 0, 0], ["Al", "1c", 0, 0.5, 0], ["Ti", "2i", 0.3336, 0.1652, 0.3322], ["Ti", "2i", 0.3337, 0.665, 0.3307], ["Si", "2i", 0.0885, 0.9796, 0.7778], ["Si", "2i", 0.2414, 0.6904, 0.5606], ["Si", "2i", 0.4216, 0.6439, 0.1008], ["O", "2i", 0.0186, 0.181, 0.7073], ["O", "2i", 0.0377, 0.1686, 0.4159], ["O", "2i", 0.1192, 0.0338, 0.8801], ["O", "2i", 0.1214, 0.1525, 0.2248], ["O", "2i", 0.2096, 0.6303, 0.4594], ["O", "2i", 0.2105, 0.5112, 0.0984], ["O", "2i", 0.2371, 0.438, 0.3086], ["O", "2i", 0.2903, 0.483, 0.9228], ["O", "2i", 0.3146, 0.4893, 0.631], ["O", "2i", 0.3367, 0.853, 0.0347], ["O", "2i", 0.3681, 0.84, 0.7532], ["O", "2i", 0.4297, 0.8912, 0.3542], ["O", "2i", 0.452, 0.8223, 0.5624], ["O", "2i", 0.453, 0.6993, 0.2037], ["F", "2i", 0.0863, 0.2276, 0.0239]], "relaxed_in": "r²SCAN", "starting_structure": "a calculated one from the Materials Project"}, "values": {"r²SCAN_gap_without_the_coupling_eV": 3.58, "r²SCAN_gap_with_the_coupling_eV": 3.57, "valence_top_at": "near k = (0.17, 0.17, 0.33)", "conduction_bottom_at": "Γ", "valence_spin_splitting_meV": 0, "valence_spin_splitting_coefficient_α_eV_Å": 0, "conduction_spin_splitting_meV": 0, "conduction_spin_splitting_coefficient_α_eV_Å": 0}, "ground_state": {"method": "r²SCAN", "program": "dft", "energy_above_hull_meV_per_atom": 4, "magnetic_order": "none"}, "notes_on_the_results": {"notes": ["Without the coupling, neither edge is a threefold level that lies clear of the other bands, so no split-off energy is given."]}, "run_times": {"this_property": ["r²SCAN+SOC single point with band energies (48 atoms, 24 k-points, with a search for the band edges over many further k-points): 55 s on 16 vCPUs (AMD EPYC)."]}}